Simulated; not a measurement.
{"material": "amorphous Hf₆₄Al₁₈Zr₁₈ oxide", "nominal_atomic_percent": {"Al": 6.19, "Hf": 21.99, "O": 65.64, "Zr": 6.19}, "how_its_cells_were_made": "The learned potential PET-MAD-S 1.6 cooled 6 melts of about 99 atoms (starting temperature 3700 to 4300 K) at 82 to 96 K/ps, with its pressure corrected to DFT's, to 45% of their starting temperature, and then to 300 K in a few ps. VASP, in r²SCAN+rVV10 without spin, then relaxed each glass's atoms and volume at 0 K. Springs kept the hot anions from pairing. So fast a quench leaves more disorder than a real glass has, and the composition may really crystallise or unmix.", "cell": "Number 4 of 6. One cell's values scatter about the glass's.", "atoms_in_the_cell": {"Al": 6, "Hf": 22, "O": 67, "Zr": 7}, "structure": {"method": "A learned potential's quench, last relaxed in r²SCAN+rVV10 by our DFT code.", "cubic_cell_side_angstrom": 10.679, "positions_angstrom": {"Al": [[2.41, 3.33, 6.36], [5.76, 9.67, 3.35], [4.82, 7.69, 9.38], [9.61, 6.16, 9.36], [5.79, 8.68, 6.34], [7.3, 3.01, 6.35]], "Hf": [[3.02, 8.65, 4.01], [5.46, 5.15, 5.14], [9.51, 2.66, 4.34], [7.03, 6.56, 7.93], [7.26, 10.54, 8.14], [9.86, 5.36, 5.91], [3.46, 3.43, 2.17], [9.64, 8.44, 6.36], [6.53, 4.79, 0.21], [10.43, 9.65, 9.49], [5.82, 0.73, 0.7], [7.79, 8.5, 0.44], [5.01, 6.78, 2.23], [1.04, 3.44, 9.77], [1.48, 1.01, 3.88], [9.98, 1.64, 7.45], [2.22, 0.04, 0.69], [0.44, 8.15, 1.93], [0.59, 4.98, 2.05], [2.89, 5.96, 10.5], [6.39, 2.56, 3.3], [2.58, 1.06, 8.39]], "O": [[2.1, 4.18, 0.79], [5.8, 2.51, 5.5], [0.67, 0.43, 8.32], [9.15, 3.39, 6.34], [2.07, 4.57, 3.33], [2.99, 7.16, 8.93], [7.81, 1.73, 7.53], [3.92, 6.44, 3.99], [1.05, 4.44, 5.85], [1.31, 2.75, 7.75], [0.13, 0.49, 0.31], [1.06, 8.91, 0.19], [7.47, 4.07, 4.53], [6.95, 6.75, 1.31], [5.87, 6.83, 6.26], [4.87, 9.22, 4.93], [0.09, 1.57, 5.44], [3.85, 2.37, 7.38], [4.47, 8.64, 2.62], [1.54, 6.57, 1.15], [5.17, 2.47, 1.56], [5.42, 0.73, 3.59], [9.29, 9.12, 1.87], [8.01, 5.44, 9.69], [7.66, 1.41, 1.69], [4.77, 8.54, 7.84], [0.39, 6.89, 5.89], [10.21, 1.41, 2.88], [9.78, 6.46, 2.02], [8.48, 10.25, 10.01], [2.99, 4.39, 9.14], [5.39, 5.9, 9.11], [3.64, 4.76, 6.21], [7.56, 8.47, 7.09], [7.97, 1.46, 4.35], [10.39, 3.49, 0.98], [6.34, 6.31, 3.69], [7.3, 9.25, 4.11], [8.73, 6.67, 4.93], [5.88, 3.34, 9.72], [9.96, 4.55, 3.75], [6.01, 10.55, 6.61], [6.52, 4.52, 7.06], [2.75, 7.84, 5.87], [0.43, 5.34, 9.56], [10.04, 9.53, 4.74], [6.64, 8.06, 9.51], [1.45, 7.36, 3.55], [7.43, 4.14, 1.9], [9.26, 10.31, 7.42], [0.44, 8.54, 7.84], [9.44, 7.79, 10.02], [1.54, 9.82, 2.59], [4.5, 5.08, 1.1], [2.32, 1.75, 2.25], [4.28, 7.43, 0.36], [2.72, 2.23, 5.01], [2.34, 1.84, 10.24], [6.6, 9.69, 1.6], [9.86, 2.46, 9.36], [2.87, 10.52, 4.54], [9.11, 6.32, 7.6], [4.1, 10.64, 1.05], [2.74, 10.02, 9.43], [4.84, 3.92, 3.58], [5.93, 0.48, 9.47], [3.19, 10.51, 6.93]], "Zr": [[2.14, 6.0, 5.04], [4.48, 0.81, 5.58], [2.6, 8.68, 7.71], [9.42, 1.77, 0.67], [8.74, 10.3, 3.45], [4.74, 4.0, 8.27], [8.17, 5.76, 3.13]]}}, "density": {"method": "The volume that VASP's r²SCAN+rVV10 gave after the learned potential's quench.", "known_error": "It was 4% from the measured density (root mean square) in 45 oxide glasses and dense films.", "g_per_cm3": 7.91}, "thermal_conductivity": {"method": "Calculated by the harmonic theory of Allen and Feldman, in r²SCAN+rVV10 without spin, by our plane-wave PAW DFT code. That relaxed the cell's atoms again at its volume, to 0.003 eV/Å, and found its force constants by perturbation theory, at 500 eV and Γ. They were interpolated to 4×4×4 wavevectors, with the long-ranged forces of the Born charges. A mode's diffusivity sums its couplings to the others by the heat flux, and we gave that sum's delta function a Gaussian's standard deviation of 1.2 meV, which is four spacings of the lower half of the modes. The modes have Bose–Einstein statistics, and the structure is frozen at every temperature. Anharmonicity, the long free paths of sound waves, any electrons' heat and a film's interfaces are left out.", "known_error": "It usually reads low, and it failed its check on films. For about 55 bulk oxide glasses at room temperature, it gave a median 0.8 of the measured value, and 0.65 to 1.1 for eight in ten. About a quarter of those were measured as diffusivities, which we multiplied by our own heat capacities. For 19 oxide and nitride films the median was 0.8 too, but that range was 0.5 to 1.6, and it predicted the changes between one laboratory's films no better than assuming none. In–Zn and In–Ga–Zn oxides read 0.45 to 0.75, and no oxide of Hf or Zr could be checked. Other temperatures are nearly unchecked, and the cold values can be much lower still, as Si₃N₄'s was at 100 K.", "at_300_k_w_per_m_k": 0.866, "along_x_y_and_z_at_300_k_w_per_m_k": [0.843, 0.858, 0.897], "by_temperature_w_per_m_k": {"100 K": 0.404, "150 K": 0.572, "200 K": 0.702, "250 K": 0.797, "300 K": 0.866, "400 K": 0.954, "500 K": 1.0, "600 K": 1.03}}, "dielectric_response": {"method": "Perturbation theory in r²SCAN+rVV10 by our DFT code, on a shifted 2×2×2 mesh, with the ions' part from the harmonic modes at Γ. One soft mode can dominate that part in a cell.", "known_error": "These weren't themselves checked against measurements. In 356 oxide cells both constants were a median 2% above those of a method in VASP, whose static constant erred by about 25% against measured oxides. That one was 1.6 to 1.8 times too high for five of nine films with much La or Zr, and only 0.4 to 0.6 of the four highest measured constants, those of Nb₂O₅, SrTa₂O₆, LaLuO₃ and a bismuth borate.", "electronic_dielectric_constant": 4.29, "static_dielectric_constant": 19.3, "mean_born_charges_e": {"Al": 3.1, "Hf": 4.92, "O": -2.43, "Zr": 5.16}}, "run_times": ["r²SCAN+rVV10 relaxation, perturbation theory with a field and Allen–Feldman sums in our DFT code (102 atoms): 734 s on 16 vCPUs (AMD EPYC)."]}